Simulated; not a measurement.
{"formula": "Ti2I5Br", "space_group": "Amm2", "property": "a calculation that gave no result", "of": {"calculation": "magnetocrystalline anisotropy", "settings": {"functional": "r2SCAN", "self-consistent": false}}, "method": {"name": "magnetocrystalline anisotropy, for the crystal as relaxed in r²SCAN+U+rVV10 (U = 1.4 eV on Ti)", "program": "dft"}, "notes": ["The remaining notes are on the crystal's structure and ground state.", "In our tests on five chlorides and bromides, the gap in r²SCAN with a U was up to 1.5 eV too narrow.", "r²SCAN+U+rVV10 can choose the wrong magnetic order, or give one to a crystal that really has none.", "A U can give moments to a compound with one d electron that really has none, as it does the metal SrVO₃, and VO₂, whose ions really pair."], "structure": {"cell": {"a": 6.628, "b": 12.375, "c": 7.025}, "sites": [["Ti", "4c", 0.2586, 0, 0], ["I", "2a", 0, 0, 0.3177], ["I", "4d", 0, 0.1556, 0.833], ["I", "4e", 0.5, 0.1605, 0.1672], ["Br", "2b", 0.5, 0, 0.7091]], "relaxed_in": "r²SCAN+U+rVV10 (U = 1.4 eV on Ti)", "starting_structure": "a calculated one from the Open Quantum Materials Database"}, "ground_state": {"method": "r²SCAN+U+rVV10", "program": "dft", "energy_above_hull_meV_per_atom": 26, "magnetic_order": "antiferromagnetic"}, "notes_on_the_results": {"notes": ["The anisotropy is not settled, since second variation couldn't be solved, and self-consistent runs alone aren't made for an order of so low a symmetry. The finest k-mesh has 32 points, with a smearing of 0.05 eV."]}, "run_times": {"this_calculation": ["r²SCAN single point with force-theorem magnetic anisotropy, stopped by an error (16 atoms, 24 k-points, spin-polarised): 3.1 min on 16 vCPUs (Intel Xeon).", "r²SCAN single point, 2 runs (16 atoms, spin-polarised): 82 s (24 k-points) and 99 s (32 k-points) on 16 vCPUs (Intel Xeon).", "pymatgen, Ewald sums of magnetic dipoles: 1 s on 4 vCPUs (AMD EPYC).", "Together these used 99 vCPU-minutes."]}}